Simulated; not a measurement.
{"formula": "Co2As2O7", "space_group": "C2/m", "property": "surface energy and band edges", "of": {"face": "(1 1 0)", "termination": "2 O, with Co at 0.48 Å beneath it as cut"}, "method": {"name": "r²SCAN+U (U = 2.3 eV on Co) on a slab", "program": "dft"}, "notes": ["The cut breaks 15.6 Co–O (2.11 to 2.21 Å) bonds per nm², for the two new faces together.", "In the slab, the orbitals that have a U started from the crystal's own filling. The free atoms were slightly shaken. The outer ions' other fillings weren't searched, and one may lie lower.", "The slab is bare and stoichiometric. A learned potential (PET-OMat) chose its cut and starting positions, from which r²SCAN+U relaxed it, with its middle held.", "The remaining notes are on the crystal's structure and ground state.", "A real form can lie above another if it is made at high pressure or temperature. DFT can also misrank two forms, as r²SCAN puts rutile above anatase, and hcp Co above bcc.", "In our tests on oxides, the gap in r²SCAN with a U missed measured ones by 0.5 eV on average, and was about as often too wide as too narrow.", "r²SCAN+U can choose the wrong magnetic order, or give one to a crystal that really has none."], "caution": "Some of these results are doubtful; see the notes after them.", "structure": {"cell": {"a": 6.603, "b": 8.509, "c": 4.791, "beta": 102.37}, "sites": [["Co", "4g", 0, 0.3079, 0], ["As", "4i", 0.235, 0, 0.4045], ["O", "2c", 0, 0, 0.5], ["O", "4i", 0.399, 0, 0.726], ["O", "8j", 0.2371, 0.1649, 0.2132]], "relaxed_in": "r²SCAN+U (U = 2.3 eV on Co)", "starting_structure": "a calculated one from the Materials Project", "slab": {"atoms": 66, "thickness_A": 15.4, "surface_cell": {"a": 5.39, "b": 9.58, "gamma": 82.5}}}, "values": {"surface_energy_J_per_m2": null, "ionisation_energy_eV": null, "electron_affinity_eV": null}, "ground_state": {"method": "r²SCAN+U", "program": "dft", "energy_above_hull_meV_per_atom": 22, "magnetic_order": "antiferromagnetic"}, "notes_on_the_results": {"notes": ["The slab, or the cell that it's set against, may not have kept the crystal's state of spins and orbitals. So its figures are unreliable, and none is given as a value.", "The remaining notes are on the crystal's structure and ground state.", "Another structure of this formula, a measured one (COD 2104872) in space group P-1, lies 8 meV per atom below the crystal."], "on_the_method": {"known_error": "None applies, since it gives no value."}}, "run_times": {"this_property": ["The learned potential PET-OMat, first guess at the structure, which DFT may not use (22 atoms): 12 s on 4 vCPUs (AMD EPYC).", "The learned potential PET-OMat, screening and relaxations of candidate slabs, 4 runs: from 2.6 min (at most 96 atoms, 1 face) to 12 min (at most 96 atoms, 10 faces) on 16 vCPUs (AMD EPYC), summing to 28 min.", "r²SCAN+U relaxation in a fixed cell, 6 runs (spin-polarised): from 96 s (22 atoms, 60 k-points, 9 steps) to 15 min (88 atoms, 6 k-points, cell with vacuum, 8 steps) on 16 vCPUs (AMD EPYC), summing to 36 min.", "r²SCAN+U single point, 6 runs (spin-polarised): from 16 s (22 atoms, 72 k-points) to 2.4 min (88 atoms, 12 k-points, cell with vacuum) on 16 vCPUs (AMD EPYC), summing to 6.0 min.", "r²SCAN+U single point with band energies (22 atoms, 30 k-points, bands at 1 k-point, spin-polarised): 16 s on 4 vCPUs (AMD EPYC).", "HSE06 single point with band energies (22 atoms, 30 k-points, bands at 1 k-point, spin-polarised): 52 s on 16 vCPUs (AMD EPYC).", "Together these used 19 vCPU-hours.", "These runs were for 3 cuts of its faces together."]}}